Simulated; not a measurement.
{"formula": "Rb2HgF4", "space_group": "I4/mmm", "property": "electronic permittivity and Born charges", "method": {"name": "HSE06 perturbation theory, with the ions held, on the structure from r²SCAN", "program": "dft", "known_error": "In our tests of HSE06 on 19 crystals without moments, the electronic permittivity was typically 2% from the measured one, and at worst 35% too low."}, "notes": ["The indices and the reflectance, at normal incidence, hold well below the gap and above the vibrations, and the polarisability is by Clausius and Mossotti's relation. A single permittivity is a mean over directions, and the single index and the reflectance follow from the mean electronic permittivity. The principal indices are listed lowest first, and the birefringence is their spread.", "Tensors have x along a and y in the plane of a and b, and a Born tensor is that of the atom at its site's listed position, with a row for each direction of the field. An element's sites are numbered in the structure's order.", "The structure's stability wasn't tested in HSE06.", "The values leave out spin–orbit coupling.", "The remaining notes are on the crystal's structure and ground state.", "A real form can lie above another if it is made at high pressure or temperature. DFT can also misrank two forms, as r²SCAN puts rutile above anatase, and hcp Co above bcc.", "The gap of a halide in r²SCAN is typically 25 to 35% too narrow, by our tests.", "With spin–orbit coupling a gap in r²SCAN is usually too narrow, so it needn't be nearer the real one than the gap without."], "values": {"electronic_permittivity": 2.24, "refractive_index": 1.5, "principal_refractive_indices": [1.484, 1.501, 1.501], "birefringence": 0.017, "reflectance_below_the_gap": 0.039, "electronic_polarisability_Å3_per_formula_unit": 10.1, "electronic_permittivity_tensor": [[2.25, 0, 0], [0, 2.25, 0], [0, 0, 2.2]], "born_charges_e": [{"site": "Rb", "mean": 1.22, "tensor": [[1.17, 0, 0], [0, 1.17, 0], [0, 0, 1.32]]}, {"site": "Hg", "mean": 2.47, "tensor": [[2.56, 0, 0], [0, 2.56, 0], [0, 0, 2.28]]}, {"site": "F1", "mean": -1.28, "tensor": [[-0.98, 0, 0], [0, -2.06, 0], [0, 0, -0.8]]}, {"site": "F2", "mean": -1.18, "tensor": [[-0.93, 0, 0], [0, -0.93, 0], [0, 0, -1.66]]}]}, "structure": {"cell": {"a": 4.582, "c": 13.748}, "sites": [["Rb", "4e", 0, 0, 0.3594], ["Hg", "2a", 0, 0, 0], ["F", "4c", 0, 0.5, 0], ["F", "4e", 0, 0, 0.1631]], "relaxed_in": "r²SCAN", "starting_structure": "a calculated one from the Materials Project"}, "ground_state": {"method": "r²SCAN", "program": "dft", "energy_above_hull_meV_per_atom": 6, "magnetic_order": "none"}, "notes_on_the_results": {"notes": ["The remaining notes are on the crystal's structure and ground state.", "The crystal lies 6 meV per atom above another structure of this formula, one from our own calculations in space group Cmce."]}, "run_times": {"this_property": ["HSE06 single point (7 atoms, 32 k-points): 6 s on 16 vCPUs (AMD EPYC).", "HSE06 DFPT permittivity and Born charges with their ground state (7 atoms, 32 k-points, further k-points of its own for the field's response): 29 s on 16 vCPUs (AMD EPYC).", "Together these used 9.3 vCPU-minutes."]}}